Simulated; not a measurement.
{"formula": "TeO3", "space_group": "Pnna", "property": "surface energy and band edges", "of": {"face": "(0 0 1)", "termination": "half a plane of O, with Te at 1.32 Å beneath it as cut"}, "method": {"name": "r²SCAN on a slab, with HSE06 for the band edges that are marked so", "program": "dft", "known_error": "In our tests on ten faces, ionisation energies were on average 0.4 eV off in HSE06 and 0.8 in r²SCAN, and up to 1.1 and 1.7 too low (MgO), and seven faces' affinities 0.3 and 0.4 eV off on average, and up to 0.9 and 1.2; the surface energy is untested."}, "notes": ["The band edges are the crystal's own, and leave out the face's states in the gap.", "The cut leaves half of one plane on each side, and a face that ends in a whole plane can have very different values.", "The cut breaks 8.1 Te–O (1.92 Å) bonds per nm², for the two new faces together.", "The slab is bare and stoichiometric. A learned potential (PET-OMat) chose its cut and starting positions, from which r²SCAN relaxed it, with its middle held. A reconstruction may have been missed.", "The values leave out spin–orbit coupling.", "The remaining notes are on the crystal's structure and ground state.", "The gap in r²SCAN is typically 20 to 30% too narrow, by our tests."], "caution": "Some of these results are doubtful; see the notes after them.", "structure": {"cell": {"a": 5.141, "b": 4.819, "c": 8.363}, "sites": [["Te", "4c", 0.25, 0, 0.0925], ["O", "4d", 0.1136, 0.25, 0.25], ["O", "8e", 0.065, 0.2133, 0.9266]], "relaxed_in": "r²SCAN", "starting_structure": "a calculated one from the Alexandria database", "slab": {"atoms": 48, "thickness_A": 25.1, "surface_cell": {"a": 4.82, "b": 5.14, "gamma": 90.0}}}, "values": {"surface_energy_J_per_m2": 1.05, "ionisation_energy_eV": 10.14, "electron_affinity_eV": 7.94, "ionisation_energy_hse06_eV": 11.12, "electron_affinity_hse06_eV": 7.82, "gap_at_face_eV": 1.6, "filled_surface_states_above_valence_top_eV": 0.6, "tensile_surface_stress_averaged_over_directions_N_per_m": -0.5, "outer_atoms_move_out_from_slab_middle_A": {"O": 0.47}}, "ground_state": {"method": "r²SCAN", "program": "dft", "energy_above_hull_meV_per_atom": 42, "magnetic_order": "none"}, "notes_on_the_results": {"notes": ["Relaxing moves O atoms by up to 1.4 Å, so the values are of a face that has rearranged, and may no longer end as it was cut.", "The remaining notes are on the crystal's structure and ground state.", "The crystal lies 42 meV per atom above another structure of this formula, a measured one (COD 7035629) in space group R-3c."]}, "run_times": {"this_property": ["The learned potential PET-OMat, first guess at the structure, which DFT may not use (16 atoms): 10 s on 4 vCPUs (AMD EPYC).", "The learned potential PET-OMat, screening and relaxations of candidate slabs, 3 runs (at most 128 atoms): from 84 s (1 face) to 10 min (13 faces) on 16 vCPUs (Intel Xeon), summing to 14 min.", "r²SCAN single point, 9 runs: from 12 s (32 atoms, 20 k-points, cell with vacuum) to 12 min (80 atoms, 77 k-points, cell with vacuum) on 16 vCPUs, summing to 15 min.", "r²SCAN single point, 6 runs: from 12 s (16 atoms, 60 k-points) to 57 s (48 atoms, 6 k-points, cell with vacuum) on 4 vCPUs (Intel Xeon), summing to 2.9 min.", "r²SCAN relaxation in a fixed cell, 6 runs (cell with vacuum): from 13 s (64 atoms, 8 k-points, 4 steps) to 56 s (48 atoms, 16 k-points, 8 steps) on 16 vCPUs, summing to 3.0 min.", "r²SCAN single point with band energies, 3 runs (cell with vacuum): from 40 s (64 atoms, 15 k-points, bands at 29 k-points) to 2.8 min (80 atoms, 12 k-points, bands at 29 k-points) on 16 vCPUs, summing to 4.7 min.", "r²SCAN single point with band energies, 2 runs (16 atoms, bands at 1 k-point): 14 s (54 k-points) and 15 s (75 k-points) on 4 vCPUs (Intel Xeon).", "HSE06 single point, 4 runs: from 10 s (16 atoms, 75 k-points) to 81 s (48 atoms, 6 k-points, cell with vacuum) on 16 vCPUs, summing to 2.9 min.", "Together these used 11 vCPU-hours.", "These runs were for 4 cuts of its faces together."]}}